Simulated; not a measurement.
{"formula": "Y3SbO7", "space_group": "Cmcm", "property": "a calculation that gave no result", "of": {"calculation": "a search for hops corrected by DFT", "settings": {"ion": "O", "by": "vacancy", "directions": 1}}, "method": {"name": "a search for hops corrected by DFT, for the crystal as relaxed in r²SCAN", "program": "UPET 0.3.1, and the DFT code"}, "notes": ["The remaining notes are on the crystal's structure and ground state.", "The gap in r²SCAN is typically 20 to 30% too narrow, by our tests."], "caution": "The crystal's structure or ground state is in some doubt; see the notes after the results.", "structure": {"cell": {"a": 7.422, "b": 10.495, "c": 7.462}, "sites": [["Y", "4a", 0, 0, 0], ["Y", "8g", 0.2343, 0.2656, 0.25], ["Sb", "4b", 0, 0.5, 0], ["O", "4c", 0, 0.1376, 0.25], ["O", "4c", 0, 0.4322, 0.25], ["O", "4c", 0, 0.8703, 0.25], ["O", "16h", 0.1959, 0.3755, 0.5299]], "relaxed_in": "r²SCAN", "starting_structure": "a calculated one from the Materials Project"}, "ground_state": {"method": "r²SCAN", "program": "dft", "energy_above_hull_meV_per_atom": 0, "magnetic_order": "none"}, "notes_on_the_results": {"notes": ["No barrier is given for O by vacancies, since DFT didn't settle the saddle in 10 steps from the learned potential's structure. The search ran in the learned potential PET-MAD, in a supercell of 88 atoms that repeats every 10.5 Å, with the crystal's lattice held. The vacancy is made by removing O²⁻, against a uniform background charge. As the potential relaxes it in this supercell, without DFT, the vacancy is lowest at O4. It is 0.11 eV higher at O2, 0.46 eV higher at O1 and 1.71 eV higher at O3. In r²SCAN, O1 is the lowest, and O4 is 0.69 eV higher and O2 is 1.60 eV higher. Energies are counted from the vacancy's lowest form, and the potential's values, in the same supercell, are in brackets. Those values and all of the potential's other figures below come from structures that the potential relaxed and DFT didn't. The potential's figures are counted from its own lowest form, which it puts 0.49 eV below the one that is lowest in r²SCAN. The vacancy's hops calculated in r²SCAN are one from O1 to O4, of 2.79 Å, with its saddle at 1.28 eV (1.33); one from O4 to O4, of 2.91 Å along a, at 1.79 eV (0.92). DFT's steps broke off before they had settled the saddle at 1.79 eV, so that energy is only the last step's, and is no result. The potential's own energies, on structures that it relaxed and DFT didn't, give 1.33 eV in this supercell. Taken as they stand, DFT's give a path along a at 1.79 eV. That figure comes from a run that broke down, so it is no result. The potential's own figures are also in doubt, since the vacancy's forms shift against each other by 0.74 eV between supercells of 88 and 176 atoms. Within one search, any second potential only recalculates the energies, with no atom moved, and its figures aren't given here.", "The remaining notes are on the crystal's structure and ground state.", "Learned potentials relaxed some other structures of this formula and put them higher, and DFT didn't calculate them, so one may still be lower."]}, "run_times": {"this_calculation": ["The learned potential PET-MAD, relaxations and nudged elastic bands for a vacancy's hops, then single points of the smaller cell in PET-OMat (87 atoms, at least 8 paths, minima and saddles relaxed again with 175 atoms): 39 min on 16 vCPUs (AMD EPYC).", "The learned potential PET-MAD, finite-difference Hessian to precondition DFT's steps, 5 runs (87 atoms): 1.7 to 2.5 min each on 4 vCPUs (AMD EPYC), summing to 12 min.", "r²SCAN single point, 38 runs (87 atoms, 1 k-point, charged cell): 20 to 46 s each on 4 vCPUs (AMD EPYC), summing to 19 min.", "Together these used 12 vCPU-hours."]}}